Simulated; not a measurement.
{"formula": "Zr4N5", "space_group": "I4/m", "property": "orbital make-up of the electronic states", "method": {"name": "r²SCAN, with Löwdin's projections of the states", "program": "our DFT code", "known_error": "In our tests on 61 crystals, our DFT code and VASP agreed within 0.05 eV on a centre and 1 point on a share nine times in ten, but another choice of orbitals often changes a share by 10 to 60% of itself, and typically moves a centre by 0.1 eV, or by 0.3 for an early metal's d and 0.7 for a metal's p."}, "notes": ["Our DFT code projects the states on free atoms' orbitals, made orthogonal by Löwdin's method, and our own script averages over energy, so counts and shares are approximate.", "A shell's centre is the mean energy of the middle 80% of its filled states, over all its element's atoms, and its marks are the means around their 10% and 90% points. Its count includes its share of the bonds, so a formally empty shell has one too.", "What a shell has below the lowest energy that is counted, as in the 2s bands of N, O and F, is left out, so its count can be short.", "Energies are from the Fermi level, and states are counted down to −12 eV. A shell may have gaps between its marks, so its centre is a mean and needn't be a level. Weight in a distant band can pull a mark far out, and the centre too.", "Densities of states are of both spins, and are converged to about 5%, except beside narrow peaks and in dips. Those at the Fermi level are averaged over about 0.1 eV, so beside a steep edge they take in its tail.", "The rest of the states lies in shells that aren't named, such as most elements' outer s, or in no orbital, as between the atoms. Most metals' empty p shells aren't projected on, so their neighbours' counts and shares take in part of that weight."], "caution": "The crystal's structure or ground state is in some doubt; see the notes after the results.", "structure": {"cell": {"a": 7.255, "c": 4.463}, "sites": [["Zr", "8h", 0.1025, 0.2894, 0], ["N", "2a", 0, 0, 0], ["N", "8h", 0.1814, 0.6106, 0]], "relaxed_in": "r²SCAN", "starting_structure": "a calculated one from the Alexandria database"}, "values": {"filled_shells": {"Zr 4d": {"electrons_per_atom": 2.1, "centre_eV": -4.36, "lower_mark_eV": -5.9, "upper_mark_eV": -1.7}, "N 2p": {"electrons_per_atom": 4.1, "centre_eV": -4.11, "lower_mark_eV": -5.7, "upper_mark_eV": -2.3}}, "states_at_the_fermi_level_per_eV_per_atom": 0.19, "mean_states_per_eV_per_atom_in_ranges_from_the_fermi_level": {"−1.5 to 0 eV": 0.074, "−0.3 to 0 eV": 0.17, "0 to 0.3 eV": 0.22, "0 to 1.5 eV": 0.28}, "shares_at_the_fermi_level_percent": {"Zr 4d": 75, "N 2p": 23, "the rest": 3}, "states_at_the_fermi_level_per_eV_per_atom_of_its_element": {"Zr 4d": 0.32, "N 2p": 0.077}}, "ground_state": {"method": "r²SCAN", "program": "our DFT code", "energy_above_hull_meV_per_atom": 56, "magnetic_order": "none"}, "notes_on_the_results": {"notes": ["Within 1.5 eV of the Fermi level the density of states, per eV and atom and averaged over about 0.1 eV, is highest (0.38) at the upper end of that range. Unaveraged, it is under 0.002, as in a gap or a very light band, from about −1.73 to −0.83 eV.", "The remaining notes are on the crystal's structure and ground state.", "The crystal lies 56 meV per atom above another structure of this formula, one from OQMD in space group C2/m."]}, "run_times": {"this_property": ["Our DFT code, r²SCAN single point with density of states (9 atoms, 9×9×9 k-mesh, 17×17×17 k-mesh for the density of states): 21 s on 16 vCPUs (AMD EPYC)."]}}